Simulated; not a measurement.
{"formula": "PbMgMnCl6", "space_group": "P-31c", "property": "effective masses", "method": {"name": "r²SCAN+U+rVV10 without spin–orbit coupling or phonons, as the bare bands' conductivity masses, averaged over each edge's carriers at 300 K", "program": "The DFT code and BoltzTraP2 26.3.1", "known_error": "We have no test on magnets, whose masses depend strongly on the functional and the U."}, "notes": ["A carrier's mass is the harmonic mean over directions.", "The distance to the next band is the least at one k-point, among the states within 0.1 eV of the edge.", "Spin–orbit coupling on its heavy atoms can change the masses markedly.", "The moments are held in their order, which a real crystal may have lost at 300 K. Another order, even of nearly the same energy, can halve or double a heavy mass.", "These masses can depend strongly on the U, and with the same U two codes differed by a quarter in one of our tests. Real carriers in such a crystal may hop as small polarons, which are left out.", "Coordinates of k are in the reciprocal axes of the conventional cell.", "The remaining notes are on the crystal's structure and ground state.", "In our tests on five chlorides and bromides, the gap in r²SCAN with a U was up to 1.5 eV too narrow.", "With spin–orbit coupling a gap in r²SCAN+U+rVV10 is usually too narrow, so it needn't be nearer the real one than the gap without.", "r²SCAN+U+rVV10 can choose the wrong magnetic order, or give one to a crystal that really has none."], "values": {"electron_mass_mₑ": 1.3, "electron_masses_by_direction_mₑ": {"in the ab plane": 1.6, "along c": 0.94}, "electron_density_of_states_mass_mₑ": 2.1, "effective_density_of_conduction_states_at_300_K_per_cm3": 7.6e+19, "conduction_bottom_at": "near k = (0.33, 0.33, 0.42)", "distance_to_the_next_conduction_band_of_its_spin_eV": 0.08, "hole_mass_mₑ": 2.5, "hole_masses_by_direction_mₑ": {"in the ab plane": 2.0, "along c": 4.5}, "hole_density_of_states_mass_mₑ": 3.2, "effective_density_of_valence_states_at_300_K_per_cm3": 1.4e+20, "valence_top_at": "near k = (0.33, 0.33, 0.42)", "distance_to_the_next_valence_band_of_its_spin_eV": 0.23}, "structure": {"cell": {"a": 6.505, "c": 12.313}, "sites": [["Pb", "2b", 0, 0, 0], ["Mg", "2c", "1/3", "2/3", 0.25], ["Mn", "2d", "2/3", "1/3", 0.25], ["Cl", "12i", 0.0039, 0.3666, 0.1345]], "relaxed_in": "r²SCAN+U+rVV10 (U = 1.7 eV on Mn)", "starting_structure": "a calculated one from the Alexandria database"}, "ground_state": {"method": "r²SCAN+U+rVV10", "program": "dft", "energy_above_hull_meV_per_atom": 21, "magnetic_order": "antiferromagnetic"}, "run_times": {"this_property": ["r²SCAN+U+rVV10 single point with band energies, 6 runs (18 atoms, 108 k-points, spin-polarised): from 14 s (bands at 2 k-points) to 3.3 min (bands at 141 k-points) on 16 vCPUs, summing to 10 min.", "BoltzTraP2, band interpolation and Boltzmann transport (18 atoms, 14 bands, 392 irreducible k-points): 5 s on 4 vCPUs (AMD EPYC).", "Together these used 2.7 vCPU-hours."]}}